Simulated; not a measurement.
{"formula": "Zn2SiSe4", "space_group": "I-42m", "property": "piezoelectric response", "method": {"name": "r²SCAN, from the Berry phases and stresses of strained cells, the Born charges and the vibrations at Γ, at 0 K", "program": "dft", "known_error": "In our tests of r²SCAN on three crystals like wurtzite, d₃₃ was 2 to 20% from the measured one, and a soft crystal's coefficients, or those whose electrons' and atoms' parts largely cancel, can be much further off."}, "notes": ["The coefficients are the independent ones of one domain, in Voigt's notation, with x along a and y in the plane of a and b. e is for a held strain, and d for a free crystal. Both change sign in the inverted crystal.", "The remaining notes are on the crystal's structure and ground state.", "The gap in r²SCAN is typically 20 to 30% too narrow, by our tests."], "caution": "Some of these results are doubtful; see the notes after them.", "structure": {"cell": {"a": 5.719, "c": 10.269}, "sites": [["Zn", "4d", 0, 0.5, 0.25], ["Si", "2a", 0, 0, 0], ["Se", "8i", 0.2429, 0.2429, 0.1135]], "relaxed_in": "r²SCAN", "starting_structure": "a calculated one, made by putting other elements into a structure from the Materials Project or the Crystallography Open Database and relaxing it with the learned potential PET-OMat"}, "values": {"largest_longitudinal_e_C_per_m2": 0.08, "largest_longitudinal_d_pC_per_N": 1.3, "largest_shear_d_pC_per_N": 3.9, "size_of_hydrostatic_d_pC_per_N": 0.0, "largest_longitudinal_g_mV_m_per_N": 15.9, "largest_thickness_coupling_k2_percent": 0.1, "largest_shear_thickness_coupling_k2_percent": 0.2, "largest_clamped_film_e31f_C_per_m2": 0.11, "largest_harvesting_figure_GPa": 0.14, "e_C_per_m2": {"e14": 0.05, "e36": 0.11}, "d_pC_per_N": {"d14": 1.3, "d36": 3.9}, "elastic_constants_GPa": {"C11": 66.4, "C12": 22.2, "C13": 37.3, "C33": 63.9, "C44": 38.3, "C66": 27.1}}, "ground_state": {"method": "r²SCAN", "program": "dft", "energy_above_hull_meV_per_atom": 12, "magnetic_order": "none"}, "notes_on_the_results": {"notes": ["The longitudinal e is largest in size along (x, y, z) = (0.58, 0.58, 0.58), at +0.08 C/m². Of that, −0.62 comes from the electrons with the atoms held, and +0.70 from the atoms' shifts.", "A plate's most nearly longitudinal thickness vibration has a coupling k² of up to 0.1%, with the plate's normal along (x, y, z) = (0.59, 0.59, 0.56). Along it, the static permittivity with the cell held is 9.0, and the stiffness against stretching is 89 GPa. A shear thickness vibration's k² is up to 0.2%, with the normal along (x, y, z) = (0.74, 0.00, 0.68). Its motion is along (x, y, z) = (0.00, 1.00, 0.00), with an e of 0.08 C/m² in size and a stiffness at zero field of 32.2 GPa. The static permittivity along that normal is 9.0.", "In a film that its substrate holds in the plane, the transverse coefficient e₃₁,f, which is the charge on its faces for a stretch in the plane, is up to 0.11 C/m² in size, with the film's normal along c. With that normal, e₃₁,f is −0.11 C/m² for a stretch along (x, y, z) = (0.71, −0.71, 0.00), against +0.11 for one across that. Of the −0.11, +0.60 comes from the electrons with the atoms held, and −0.71 from the atoms' shifts, to which the vibration at 197 cm⁻¹ (68% Zn and 31% Se, by kinetic energy) gives −0.51. The harvesting figure e₃₁,f²/ε is up to 0.14 GPa, with the normal along c, where the film's relative permittivity is 9.0.", "In size, the largest longitudinal d is 1.3 pC/N, along (x, y, z) = (0.58, 0.58, 0.58). The largest voltage coefficient g of a plate with electrodes on its faces, which is d over the free crystal's permittivity, both along its normal, is 15.9 mV m/N, along (x, y, z) = (0.58, 0.58, 0.58). The largest shear coefficient of any cut is 3.9 pC/N in size, with the field along c, and the shear in the plane normal to the field. The crystal isn't polar, so an equal pressure on all sides gives no polarisation.", "The electrons' and the atoms' parts largely cancel, so e and the figures that follow from it are rough."]}, "run_times": {"this_property": ["r²SCAN DFPT Γ-point phonons, permittivity and Born charges with their ground state (7 atoms, 5×5×5 k-mesh, further k-points of its own for the field's response): 15 s on 16 vCPUs (AMD EPYC).", "r²SCAN single point with Berry-phase polarisation, 5 runs (7 atoms, 5×5×5 k-mesh): 13 to 19 s each on 4 vCPUs (AMD EPYC), summing to 83 s.", "Together these used 9.5 vCPU-minutes."]}}